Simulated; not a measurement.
{"formula": "Cs2TcBr5F", "space_group": "I4mm", "property": "orbital make-up of the electronic states", "method": {"name": "r²SCAN+rVV10, with Löwdin's projections of the states", "program": "our DFT code", "known_error": "In our tests on 61 crystals, our DFT code and VASP agreed within 0.05 eV on a centre and 1 point on a share nine times in ten, but another choice of orbitals often changes a share by 10 to 60% of itself, and typically moves a centre by 0.1 eV, or by 0.3 for an early metal's d and 0.7 for a metal's p."}, "notes": ["Our DFT code projects the states on free atoms' orbitals, made orthogonal by Löwdin's method, and our own script averages over energy, so counts and shares are approximate.", "A shell's centre is the mean energy of the middle 80% of its filled states, over all its element's atoms, and its marks are the means around their 10% and 90% points. Its count includes its share of the bonds, so a formally empty shell has one too.", "What a shell has below the lowest energy that is counted, as in the 2s bands of N, O and F, is left out, so its count can be short.", "Energies are from the valence-band top, and states are counted down to −12 eV, or −17 for Cs 5p. A shell may have gaps between its marks, so its centre is a mean and needn't be a level. Weight in a distant band can pull a mark far out, and the centre too.", "The shares of the highest filled and the lowest empty state are means over any states that are degenerate with them. Those within 0.3 eV can differ, since a flatter band nearby can outweigh that state.", "The rest of the states lies in shells that aren't named, such as most elements' outer s, or in no orbital, as between the atoms. Most metals' empty p shells aren't projected on, so their neighbours' counts and shares take in part of that weight.", "The empty d shell of Cs isn't projected on, so the other atoms' shares take in part of that weight.", "These states are calculated without spin–orbit coupling, which would split Br 4p and Cs 5p.", "The remaining notes are on the crystal's structure and ground state.", "Without a U, the gap in r²SCAN+rVV10 of a compound with moments on an open d shell can be several times too narrow.", "r²SCAN+rVV10 can choose the wrong magnetic order, or give one to a crystal that really has none."], "structure": {"cell": {"a": 7.429, "c": 10.566}, "sites": [["Cs", "4b", 0, 0.5, 0], ["Tc", "2a", 0, 0, 0.2491], ["Br", "2a", 0, 0, 0.0109], ["Br", "8c", 0.2403, 0.2403, 0.2513], ["F", "2a", 0, 0, 0.4322]], "relaxed_in": "r²SCAN+rVV10", "starting_structure": "a calculated one from the Alexandria database"}, "values": {"filled_shells": {"Cs 5p": {"electrons_per_atom": 6.0, "centre_eV": -6.6, "lower_mark_eV": -6.7, "upper_mark_eV": -6.4}, "Tc 4d": {"electrons_per_atom": 5.1, "centre_eV": -2.6, "lower_mark_eV": -4.5, "upper_mark_eV": -0.2}, "Br 4p": {"electrons_per_atom": 5.4, "centre_eV": -1.56, "lower_mark_eV": -3.4, "upper_mark_eV": -0.4}, "F 2p": {"electrons_per_atom": 5.6, "centre_eV": -3.65, "lower_mark_eV": -4.9, "upper_mark_eV": -1.5}}, "shares_within_0.3_eV_of_the_valence_band_top_percent": {"Br 4p": 60, "Tc 4d": 34, "F 2p": 4, "the rest": 2}, "shares_within_0.3_eV_of_the_conduction_band_bottom_percent": {"Tc 4d": 79, "Br 4p": 16, "F 2p": 2, "the rest": 3}, "shares_of_the_highest_filled_state_percent": {"Br 4p": 46, "Tc 4d": 45, "F 2p": 7, "the rest": 1}, "shares_of_the_lowest_empty_state_percent": {"Tc 4d": 79, "Br 4p": 18, "the rest": 3}}, "ground_state": {"method": "r²SCAN+rVV10", "program": "our DFT code", "energy_above_hull_meV_per_atom": 35, "magnetic_order": "antiferromagnetic"}, "notes_on_the_results": {"notes": ["The highest energy at which Cs 5p holds most of the states is −6.48 eV, and the next band begins 1.50 eV above that."]}, "run_times": {"this_property": ["Our DFT code, r²SCAN+rVV10 single point with density of states (18 atoms, 48 k-points, 384-point k-mesh for the density of states, spin-polarised): 98 s on 16 vCPUs (Intel Xeon)."]}}